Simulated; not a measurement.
{"material": "Cmcm SrSn(111) on Pm-3m TiIr₃(110)", "family": "joints between two conductors", "design": {"substrate": "TiIr3", "film": "SrSn", "fit": 1}, "method": "One abrupt interface between two stoichiometric slabs in vacuum, at 0 K, with the film strained to the substrate. Indices are on the axes of each space group's standard setting. Each crystal was relaxed beforehand in r²SCAN+rVV10 in VASP. The learned potential PET-MAD ranked its faces and endings, and with D3 chose the arrangement, and but for magnetic metals and some other magnets set the film's thinning and inner displacements and each slab's far face, which DFT holds as they are. r²SCAN+rVV10 in our DFT code (PAW, 480 eV, dipole correction) relaxed up to 6 Å on each side of the interface, and the same atoms of each slab alone, for up to three pairs of endings. The values are those of the pair with the highest work of separation less the cost of its two cuts, which is the potential's less what the bare slabs gain in DFT.", "check_against_measurements": {"summary": "The works were compared with published values for 30 pairs. The 6 pairs of solid elements, whose values rest on estimated surface energies, were 0.27 J/m² off (root mean square), but the 24 of a metal on a carbide, nitride or boride, mostly measured as liquid drops and then raised by 28% (the median by which the solid metals' calculated surface energies exceed their liquids' measured surface tensions), were 1.3 J/m² too high on average, and their differences hardly beat predicting none (1.15 against 1.26 J/m²). The work functions of 41 faces, nearly all of elements, were 0.31 eV off, and 0.11 eV too low on average. Works between other compounds, and the distance, are unchecked. About a fifth of the library was added after this comparison: most of its magnets, ordered alloys and semimetals, every crystal of over 24 atoms, and those with Pr, Nd or a noble gas.", "properties": {"work of separation": {"bar": "missed, with an error in a change of 1.18 J/m², against a bar of 0.45 and 1.44 for predicting no change", "least_change_taken_as_resolved": "1.45 J/m²"}, "contact potential": {"bar": "missed, with an error in a change of 0.41 eV, against a bar of 0.30 and 0.82 for predicting no change", "least_change_taken_as_resolved": "0.45 eV"}}}, "warnings": ["Nothing tests how far the two crystals would react in time, or whether this interface could be grown. Other faces, endings or oxygen contents can give very different values."], "substrate": {"formula": "TiIr3", "space_group": "Pm-3m", "lattice_lengths_A": [3.841, 3.841, 3.841], "face": "(110)", "cells_in_the_ending": 1, "outer_planes_before_relaxing": "Ir₂, TiIr at 1.4 Å, Ir₂ at 2.7 Å", "on_the_relaxed_bare_face": "each element's outermost atom lies at a depth of 0.0 Å for Ir and 1.3 Å for Ti", "bare_work_function_eV": 4.76}, "film": {"formula": "SrSn", "space_group": "Cmcm", "lattice_lengths_A": [5.071, 12.067, 4.5], "face": "(111)", "cells_in_the_ending": 1, "outer_planes_before_relaxing": "SrSn, SrSn at 1.0 Å", "on_the_relaxed_bare_face": "each element's outermost atom lies at a depth of 0.0 Å for Sn and 0.1 Å for Sr", "note": "The lattice lengths are the unstrained crystal's, and the bare levels the strained film's.", "bare_work_function_eV": 3.46}, "fit": "1 cell of SrSn(111) on 2 of TiIr₃(110), with [10-1] along [1-11], in 41.7 Å² and 56 atoms; the film is strained by +2.2% and −3.9% in the plane and +0.4% along its normal", "values": {"work_of_separation_J_per_m2": 3.06, "shortest_distance_across_A": 2.61, "contact_potential_eV": -1.3}, "standard_errors": {}, "definitions": {"work_of_separation_J_per_m2": "The energy to part the interface into two relaxed slabs, with the film still strained.", "shortest_distance_across_A": "The shortest distance between an atom of the substrate and one of the film.", "contact_potential_eV": "The film's work function less the substrate's, on the bare faces that join."}, "search": ["the learned potential PET-MAD, with D3's dispersion, relaxed 32 placings of 2 pairs of endings, and has a work of separation of 3.27 J/m² for this one", "TiIr₃ ends, before relaxing and in one cell of its face, in Ir₂, TiIr at 1.4 Å, Ir₂ at 2.7 Å", "SrSn ends, before relaxing and in one cell of its face, in SrSn, SrSn at 1.0 Å"], "other_endings": ["in the same DFT with TiIr₃ ending in TiIr, Ir₂ at 1.4 Å, TiIr at 2.7 Å, which ranks 0.96 J/m² behind: contact potential −0.87 eV and work of separation 2.09 J/m², with a bare work function of 4.33 eV for TiIr₃ and Sn–Ir nearest across (its joined cell's furthest atom, of Sn, moved 0.66 Å)"], "bonding": "shortest distance across 2.61 Å (Sn–Ir, the film's atom first); contacts within 1.17 times their covalent radii and 0.7 Å of both atoms' shortest: Sn–Ir 9.6 per nm² at 2.61–2.79 Å, Sr–Ir 21.6 per nm² at 3.01–3.48 Å", "structure": {"cell_A": [[3.841, 5.432, 0.0], [-3.841, 5.432, 0.0], [0.0, 0.0, 38.4]], "symbols": "Ti Ir Ir Ir Ti Ir Ir Ir Ti Ir Ir Ir Ti Ir Ir Ir Ti Ir Ir Ir Ti Ir Ir Ir Ti Ir Ir Ir Ti Ir Ir Ir Ti Ir Ir Ir Ti Ir Ir Ir Sn Sr Sr Sn Sn Sr Sr Sn Sn Sr Sr Sn Sn Sr Sr Sn", "substrate_atoms": 40, "positions_from_the_learned_potential_A": [[0.0, 2.72, 7.0], [-3.84, 5.43, 6.95], [1.92, 4.07, 8.13], [-1.92, 6.79, 8.13], [3.84, 5.43, 9.55], [0.0, 2.72, 9.52], [-1.92, 6.79, 10.89], [1.92, 4.07, 10.89], [0.0, 2.72, 12.25], [0.0, 0.0, 12.25], [1.92, 4.07, 13.61], [-1.92, 6.79, 13.61], [3.84, 5.43, 14.99], [-0.0, 2.72, 14.96], [-1.92, 6.79, 16.29], [1.92, 4.07, 16.3], [-0.0, 2.7, 17.66], [-0.0, 10.84, 17.7], [1.87, 4.07, 18.98], [-1.95, 6.78, 18.97], [0.0, 8.15, 7.0], [0.0, 5.43, 6.95], [-1.92, 4.07, 8.13], [1.92, 6.79, 8.13], [-0.0, 5.43, 9.55], [0.0, 8.15, 9.52], [1.92, 6.79, 10.89], [-1.92, 4.07, 10.89], [0.0, 8.15, 12.25], [0.0, 5.43, 12.25], [-1.92, 4.07, 13.61], [1.92, 6.79, 13.61], [-0.0, 5.43, 14.99], [0.0, 8.15, 14.97], [1.92, 6.78, 16.32], [-1.92, 4.08, 16.32], [-0.0, 8.15, 17.73], [0.01, 5.46, 17.7], [-1.88, 4.04, 19.0], [1.95, 6.82, 19.03], [-1.81, 7.79, 31.45], [3.46, 5.5, 31.29], [-0.44, 4.59, 30.6], [0.88, 7.76, 30.46], [0.73, 9.73, 28.25], [-1.76, 7.47, 28.04], [2.01, 6.49, 27.33], [-0.44, 4.22, 27.12], [-0.67, 6.15, 24.87], [0.72, 9.28, 24.76], [0.66, 2.97, 24.23], [2.07, 6.15, 23.94], [-1.52, 2.71, 21.38], [-0.02, 5.69, 21.16], [-0.03, 10.6, 21.03], [1.54, 2.7, 21.19]], "relaxed_positions_A": [[0.0, 2.72, 7.0], [-3.84, 5.43, 6.95], [1.92, 4.07, 8.13], [-1.92, 6.79, 8.13], [3.84, 5.43, 9.55], [0.0, 2.72, 9.52], [-1.92, 6.79, 10.89], [1.92, 4.07, 10.89], [0.0, 2.72, 12.25], [0.0, 0.0, 12.25], [1.92, 4.07, 13.61], [-1.92, 6.79, 13.61], [3.84, 5.43, 14.97], [-0.0, 2.71, 14.96], [-1.93, 6.79, 16.3], [1.92, 4.07, 16.3], [0.0, 2.7, 17.64], [-0.01, 10.83, 17.71], [1.85, 4.07, 18.97], [-1.95, 6.77, 18.96], [0.0, 8.15, 7.0], [0.0, 5.43, 6.95], [-1.92, 4.07, 8.13], [1.92, 6.79, 8.13], [-0.0, 5.43, 9.55], [0.0, 8.15, 9.52], [1.92, 6.79, 10.89], [-1.92, 4.07, 10.89], [0.0, 8.15, 12.25], [0.0, 5.43, 12.25], [-1.92, 4.07, 13.61], [1.92, 6.79, 13.61], [0.0, 5.43, 14.97], [0.0, 8.14, 14.97], [1.92, 6.79, 16.32], [-1.92, 4.07, 16.33], [-0.01, 8.14, 17.68], [0.0, 5.46, 17.71], [-1.87, 4.02, 19.01], [1.95, 6.83, 19.04], [-1.76, 7.84, 31.48], [3.5, 5.55, 31.32], [-0.39, 4.64, 30.63], [0.93, 7.81, 30.49], [0.77, 9.78, 28.28], [-1.71, 7.53, 28.06], [2.06, 6.55, 27.35], [-0.4, 4.27, 27.15], [-0.63, 6.2, 24.92], [0.78, 9.31, 24.74], [0.7, 3.0, 24.24], [2.12, 6.16, 23.95], [-1.57, 2.68, 21.44], [-0.05, 5.69, 21.17], [-0.06, 10.57, 21.02], [1.44, 2.68, 21.15]], "largest_force_eV_per_A": 0.023}, "run_times": ["structure search with the learned potential PET-MAD and D3 (56 atoms): 182 s on 16 vCPUs (AMD EPYC).", "r²SCAN+rVV10 relaxation of a slab in our DFT code, 5 runs (16 to 56 atoms): 32 to 213 s each on 16 vCPUs (AMD EPYC, Intel Xeon).", "r²SCAN+rVV10 single point of a slab in our DFT code, 5 runs (16 to 56 atoms): 21 to 294 s each on 16 vCPUs (AMD EPYC, Intel Xeon)."]}